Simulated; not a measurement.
{"formula": "SrCa8Sb6", "space_group": "R-3", "property": "dielectric response", "method": {"name": "r²SCAN perturbation theory for the field, and r²SCAN+rVV10 finite displacements for the vibrations, at 0 K", "program": "dft", "known_error": "In our tests against measurements, in r²SCAN, electronic permittivities of main-group and closed-shell compounds were typically 4% too high (65 crystals), and static ones under 20 were 4% off (85, mostly measured at room temperature)."}, "notes": ["In our tests on crystals that have gaps under 1.5 eV and no Pb or Bi, the electronic permittivity was up to 40% off.", "The indices and the reflectance, at normal incidence, hold well below the gap and above the vibrations, and the polarisability is by Clausius and Mossotti's relation. A single permittivity is a mean over directions, and the single index and the reflectance follow from the mean electronic permittivity. The principal indices are listed lowest first, and the birefringence is their spread.", "Tensors have x along a and y in the plane of a and b, and a Born tensor is that of the atom at its site's listed position, with a row for each direction of the field. An element's sites are numbered in the structure's order.", "The listed frequencies are harmonic, at Γ and transverse, with each degenerate set given once. Stability away from Γ wasn't calculated.", "The values leave out spin–orbit coupling.", "The remaining notes are on the crystal's structure and ground state.", "The gap in r²SCAN+rVV10 is typically 20 to 30% too narrow, by our tests."], "values": {"static_permittivity": 13.8, "electronic_permittivity": 7.5, "ionic_permittivity": 6.28, "refractive_index": 2.74, "principal_refractive_indices": [2.7, 2.7, 2.812], "birefringence": 0.112, "reflectance_below_the_gap": 0.216, "electronic_polarisability_Å3_per_formula_unit": 84.1, "static_permittivity_tensor": [[12.7, 0, 0], [0, 12.7, 0], [0, 0, 16.0]], "electronic_permittivity_tensor": [[7.29, 0, 0], [0, 7.29, 0], [0, 0, 7.91]], "born_charges_e": [{"site": "Sr", "mean": 2.18, "tensor": [[2.48, 0, 0], [0, 2.48, 0], [0, 0, 1.57]]}, {"site": "Ca1", "mean": 2.24, "tensor": [[2.51, 0, 0], [0, 2.51, 0], [0, 0, 1.7]]}, {"site": "Ca2", "mean": 1.91, "tensor": [[1.8, 0.01, 0.02], [0.01, 1.76, -0.01], [0, 0, 2.16]]}, {"site": "Sb", "mean": -3.02, "tensor": [[-3.03, 0, 0], [0, -3.02, -0.02], [0.01, -0.02, -2.99]]}], "infrared_active_frequencies_cm-1": [57, 72, 96, 97, 102, 114, 124, 126, 147, 173, 182, 189, 210, 212], "permittivity_that_each_adds": [0.01, 0.02, 0.03, 0.2, 0.23, 0.11, 1.78, 2.33, 0.05, 0.07, 0.0, 1.42, 0.0, 0.02], "other_optical_frequencies_cm-1": [61, 73, 78, 95, 105, 107, 119, 124, 147, 161, 188, 200, 206, 215], "highest_polar_longitudinal_frequency_cm-1": 222}, "structure": {"cell": {"a": 8.846, "c": 22.796}, "sites": [["Sr", "3a", 0, 0, 0], ["Ca", "6c", 0, 0, 0.3331], ["Ca", "18f", 0.0011, 0.3322, 0.1151], ["Sb", "18f", 0.0009, 0.3378, 0.924]], "relaxed_in": "r²SCAN+rVV10", "starting_structure": "a calculated one from the Alexandria database"}, "ground_state": {"method": "r²SCAN+rVV10", "program": "dft", "energy_above_hull_meV_per_atom": 25, "magnetic_order": "none"}, "notes_on_the_results": {"notes": ["Of the 6.28 that the ions add to the mean permittivity, 2.33 comes from the vibration at 126 cm⁻¹ (kinetic energy 69% Ca and 31% Sb), 1.78 from that at 124 cm⁻¹ (83% Ca and 14% Sb) and 1.42 from that at 189 cm⁻¹ (76% Ca and 24% Sb). The lowest vibration that adds 0.1 or more is at 97 cm⁻¹ (52% Sr, 36% Sb and 12% Ca), and adds 0.20. The polar vibrations' mean frequency, weighted by what each adds and taken over inverse squares, is 131 cm⁻¹.", "The lowest optical vibration's kinetic energy is 74% Sb and 16% Ca, and the highest one's 95% Ca.", "The structure's symmetry forbids piezoelectricity."]}, "run_times": {"this_property": ["r²SCAN+rVV10 finite-difference Γ-point phonons with their ground state (15 atoms, 3×3×3 k-mesh): 2.0 min on 16 vCPUs (Intel Xeon).", "r²SCAN DFPT permittivity and Born charges with their ground state (15 atoms, 3×3×3 k-mesh, further k-points of its own for the field's response): 24 s on 16 vCPUs (AMD EPYC).", "Together these used 38 vCPU-minutes."]}}